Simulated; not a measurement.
{"formula": "Sc2NS", "space_group": "P6_3/mmc", "property": "orbital make-up of the electronic states", "method": {"name": "r²SCAN, with Löwdin's projections of the states", "program": "our DFT code", "known_error": "In our tests on 61 crystals, our DFT code and VASP agreed within 0.05 eV on a centre and 1 point on a share nine times in ten, but another choice of orbitals often changes a share by 10 to 60% of itself, and typically moves a centre by 0.1 eV, or by 0.3 for an early metal's d and 0.7 for a metal's p."}, "notes": ["Our DFT code projects the states on free atoms' orbitals, made orthogonal by Löwdin's method, and our own script averages over energy, so counts and shares are approximate.", "A shell's centre is the mean energy of the middle 80% of its filled states, over all its element's atoms, and its marks are the means around their 10% and 90% points. Its count includes its share of the bonds, so a formally empty shell has one too.", "What a shell has below the lowest energy that is counted, as in the 2s bands of N, O and F, is left out, so its count can be short.", "Energies are from the Fermi level, and states are counted down to −12 eV. A shell may have gaps between its marks, so its centre is a mean and needn't be a level. Weight in a distant band can pull a mark far out, and the centre too.", "Densities of states are of both spins, and are converged to about 5%, except beside narrow peaks and in dips. Those at the Fermi level are averaged over about 0.1 eV, so beside a steep edge they take in its tail.", "The rest of the states lies in shells that aren't named, such as most elements' outer s, or in no orbital, as between the atoms. Most metals' empty p shells aren't projected on, so their neighbours' counts and shares take in part of that weight.", "The d shell of Sc is wide enough to take in part of the neighbours' states, so its weight in the filled states and at the Fermi level can be too high."], "structure": {"cell": {"a": 3.361, "c": 11.735}, "sites": [["Sc", "4f", "1/3", "2/3", 0.6011], ["N", "2a", 0, 0, 0], ["S", "2c", "1/3", "2/3", 0.25]], "relaxed_in": "r²SCAN", "starting_structure": "a calculated one, made by putting other elements into a structure from the Materials Project or the Crystallography Open Database and relaxing it with the learned potential PET-OMat"}, "values": {"filled_shells": {"Sc 3d": {"electrons_per_atom": 1.6, "centre_eV": -3.42, "lower_mark_eV": -5.9, "upper_mark_eV": -0.3}, "N 2p": {"electrons_per_atom": 4.3, "centre_eV": -4.24, "lower_mark_eV": -5.5, "upper_mark_eV": -3.6}, "S 3p": {"electrons_per_atom": 4.8, "centre_eV": -4.81, "lower_mark_eV": -6.4, "upper_mark_eV": -3.1}}, "states_at_the_fermi_level_per_eV_per_atom": 0.42, "mean_states_per_eV_per_atom_in_ranges_from_the_fermi_level": {"−1.5 to 0 eV": 0.17, "−0.3 to 0 eV": 0.35, "0 to 0.3 eV": 0.44, "0 to 1.5 eV": 0.38}, "shares_at_the_fermi_level_percent": {"Sc 3d": 89, "S 3p": 3, "N 2p": 3, "the rest": 5}, "states_at_the_fermi_level_per_eV_per_atom_of_its_element": {"Sc 3d": 0.74, "N 2p": 0.047, "S 3p": 0.056}}, "ground_state": {"method": "r²SCAN", "program": "our DFT code", "energy_above_hull_meV_per_atom": 36, "magnetic_order": "none"}, "notes_on_the_results": {"notes": ["Within 1.5 eV of the Fermi level the density of states, per eV and atom and averaged over about 0.1 eV, is highest (0.60) at +1.25 eV. Unaveraged, it is under 0.002, as in a gap or a very light band, from about −1.82 to −1.27 eV."]}, "run_times": {"this_property": ["Our DFT code, r²SCAN single point with density of states (8 atoms, 432 k-points, 2,904-point k-mesh for the density of states): 15 s on 4 vCPUs (AMD EPYC)."]}}